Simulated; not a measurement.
{"formula": "BaRhAl11", "space_group": "C2/m", "property": "relaxed structure and formation energy", "method": {"name": "r²SCAN", "program": "dft", "known_error": "On alloys and other crystals with few anions or none in our tests, it missed measured formation enthalpies by 0.05 eV per atom and volumes by 1.5% on average. Its competing phases and elements may have used any of our builds. Put on one zero, their energies agreed within 0.13 meV per atom in nine of ten, but about one magnetic run in fifty ended in another state."}, "notes": ["A learned potential took the relaxation's first steps, and DFT finished it. No distortion of lower symmetry was looked for, except any that an order of spins or orbitals brings, so the crystal may be unstable against one.", "The hull is built from a list of measured and predicted phases of these elements, in the same method. Most of those were relaxed by a learned potential and then loosely by DFT, which in a few left the potential's cell as it was.", "In our tests the cohesive energies of 22 transition metals missed by 0.4 eV per atom on average, and a compound carries its elements' errors in proportion.", "The states at the Fermi level are averaged over about 0.1 eV.", "A label such as Al1 counts that element's sites, in the structure's order.", "The formation energy is relative to bcc Ba, fcc Rh and fcc Al.", "Our list of phases has no other structure of this formula, so none was compared."], "values": {"formation_energy_eV_per_atom": -0.256, "energy_above_hull_meV_per_atom": 77, "cohesive_energy_eV_per_atom": 3.87, "band_gap_eV": 0.0, "states_at_fermi_level_per_eV_per_atom": 0.35, "unenhanced_sommerfeld_coefficient_mJ_per_K2_per_mol_of_atoms": 0.83, "density_g_per_cm3": 3.84, "volume_Å3_per_atom": 17.88, "magnetic_order": "none", "dimensions_of_bonding": 3, "is_polar": false, "nearest_neighbours_Å": {"Al–Al": 2.6, "Rh–Al": 2.6, "Ba–Al": 3.37}, "neighbours": {"Ba": "18 Al at 3.37 to 3.68 Å and 2 Rh at 3.72 Å", "Rh": "10 Al (2 at 2.60, 4 at 2.62 and 4 at 2.79 Å) and 2 Ba at 3.72 Å [icosahedron]", "Al1": "2 Rh at 2.60 Å, 8 Al (4 at 2.68 and 4 at 2.78 Å) and 2 Ba at 3.68 Å [icosahedron]", "Al2": "10 Al at 2.60 to 3.00 Å and 2 Ba at 3.48 Å [icosahedron]", "Al3": "1 Rh at 2.62 Å, 8 Al at 2.68 to 2.96 Å and 2 Ba at 3.44 Å [1 more Al at 3.39 Å]", "Al4": "12 Al at 2.72 to 3.25 Å, 1 Rh at 2.79 Å and 1 Ba at 3.37 Å"}, "lowest_mixture_of_other_formulas": [{"formula": "BaRh2Al9", "space_group": "P6/mmm", "share_of_atoms": 0.462, "formation_energy_eV_per_atom": -0.606, "structure_is_from": "OQMD"}, {"formula": "Al", "share_of_atoms": 0.346}, {"formula": "BaAl4", "space_group": "I4/mmm", "share_of_atoms": 0.192, "formation_energy_eV_per_atom": -0.28, "structure_is_from": "the Materials Project"}], "energy_above_that_mixture_meV_per_atom": 77}, "structure": {"cell": {"a": 5.2, "b": 12.895, "c": 7.364, "beta": 109.74}, "sites": [["Ba", "2a", 0, 0, 0], ["Rh", "2d", 0, 0.5, 0.5], ["Al", "2c", 0, 0, 0.5], ["Al", "4e", 0.25, 0.25, 0], ["Al", "8j", 0.1161, 0.3853, 0.2447], ["Al", "8j", 0.1817, 0.1755, 0.3609]], "relaxed_in": "r²SCAN", "before_relaxation": {"source": "a calculated one from the Alexandria database", "space_group": "C2/m", "cell": {"a": 5.228, "b": 12.98, "c": 7.403, "beta": 108.74}, "sites": [["Ba", "2a", 0, 0, 0], ["Rh", "2d", 0, 0.5, 0.5], ["Al", "2c", 0, 0, 0.5], ["Al", "4e", 0.25, 0.25, 0], ["Al", "8j", 0.1161, 0.3864, 0.2423], ["Al", "8j", 0.182, 0.1752, 0.3615]]}}, "notes_on_the_results": {"notes": ["No moments survive from a start with parallel spins."]}, "run_times": {"relaxation_and_ground_state": ["The learned potential PET-MAD, first guess at the structure, which DFT may not use (13 atoms): 15 s on 4 vCPUs (AMD EPYC).", "r²SCAN single point, 2 runs (13 atoms): 6 s (160 k-points, light settings) and 16 s (45 k-points, spin-polarised) on 4 vCPUs.", "r²SCAN single point, 2 runs (13 atoms): 9 s (160 k-points, spin-polarised, light settings) and 11 s (384 k-points) on 16 vCPUs (Intel Xeon).", "r²SCAN relaxation, 2 runs (13 atoms): 13 s (192 k-points, 6 steps) and 16 s (384 k-points, 4 steps) on 16 vCPUs (AMD EPYC).", "r²SCAN single point with band energies (13 atoms, 240 k-points, bands at 294 k-points): 10 s on 16 vCPUs (AMD EPYC).", "Together these used 18 vCPU-minutes."]}}